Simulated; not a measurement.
{"formula": "Ge", "crystal": "Ge", "space_group": "Fd-3m", "property": "how much a point defect lowers the lattice thermal conductivity", "of": {"defect": "F between the atoms", "charge": -1, "unpaired_electrons": 0, "masses_amu": {"F": 19.0}, "1e20_per_cm3_as_percent_of_the_atoms": 0.23}, "series": ["Defects between the atoms in Ge, at a charge of −1, as scatterers of heat", "F between the atoms in Ge, at each charge, as a scatterer of heat", "F between the atoms in different crystals, at a charge of −1, as a scatterer of heat"], "method": {"programs": "VASP 6.6.1 for the forces, phono3py 4.13 for three-phonon scattering and the Boltzmann equation, FourPhonon 1.3 for four-phonon scattering, and our own scripts for the sum over the three lowest branches, isotope scattering (by Tamura's formula), relaxations, force constants and T-matrix", "steps": ["The defect's spin and starting structure were taken from a separate search of ours in VASP, among several structures. By that search's energies in r²SCAN, set against HSE06's band edges, this is its stable charge for Fermi levels from 0.01 to 0.76 eV above the valence-band top, in a gap of 0.76 eV.", "It was relaxed in r²SCAN in supercells of 64 and 216 sites, and from r²SCAN's structure in HSE06 and in PBEsol in 64, each at that method's own lattice constants, in a uniform background charge. Since one k-point can distort a defect in the small supercell, r²SCAN relaxed it there with 4 symmetric ones, and the force that one alone then leaves was taken out of the other two methods' relaxations. Its distances and stretching constants are given for the large supercell in r²SCAN, and for the small one in the other two.", "In each of those, force constants were calculated for the guest and its first neighbours, and for any far-moved or spin-bearing atoms and their neighbours, by moves of ±0.02 Å, with symmetry used for equivalent atoms. HSE06 and PBEsol take the change from the small supercell to the large one from r²SCAN. Further out, to about 11 Å, the change in the force constants comes from the defect's strain and the pure crystal's third-order constants.", "Each phonon's rate of scattering is the T-matrix's, which holds to all orders for one defect in an endless crystal (after Mingo and others, 2010). It's averaged over the defect's orientations, multiplied by the concentration, and added to the phonon's other rates. A rate that is given for a frequency is a weighted mean over the phonons within about 12% of it, each scaled to it as the fourth power (or within about 20% and as the square, for the pure crystal's). So near a sharp resonance it can be far from the rate at that very frequency. Mass and bonds interfere, so their separate parts don't add up to the whole. A resonance here is a frequency at which one scattering channel's phase shift rises through an odd multiple of π/2, where that channel scatters as strongly as it can. It may be sharp or very broad, and is counted only if the shift goes on by at least 0.1π before it falls back. The shifts are found with the crystal's spectrum smoothed over about 0.2% of its highest frequency, so a resonance that needs a sharper feature of that spectrum, such as a flat band's edge, isn't counted. In 200 tests on coarser grids of frequencies and wavevectors, 96% gave the same result within 3%. In the others the lowest resonance moved by up to 60%, or was found on only one grid.", "The pure crystal was relaxed in each method, at 0 K and with no thermal expansion. HSE06's was relaxed in r²SCAN with the hybrid's change in the forces and stress added, as found in a supercell of 64 atoms.", "Its harmonic force constants come from moving each atom by ±0.02 Å, in r²SCAN in a supercell of 216 atoms. HSE06's and PBEsol's are those, plus the method's own difference from r²SCAN in 64 atoms. Each supercell has one k-point, away from Γ, and a cutoff of 420 eV. The host's Ge has its d shell in the PAW core.", "Its third- and fourth-order constants were fitted to the forces in small, randomly shaken supercells, in r²SCAN and in PBEsol. HSE06 has no fit of its own. It takes r²SCAN's, with the third order multiplied by 1.01, the ratio of the two methods' cubic forces in one shaken supercell.", "The conductivity is the lattice's alone, with three-phonon, four-phonon and natural isotope scattering, and is a mean over directions unless one is named. Relaxation times were summed over a mesh of 29,791 wavevectors, except in the three lowest branches, which our own script summed over 6,000 distinct ones that crowd towards Γ. There the three- and four-phonon rates are interpolated, with the three-phonon ones near Γ calculated on meshes two and four times as fine. For longer waves than were calculated, both are taken to fall as the square of the frequency. What the full solution of the Boltzmann equation adds to the relaxation times' result was taken from a mesh of 9,261 wavevectors, and the tunnelling between branches was added."], "known_error": "This method missed our pass mark against measurements at 300 K. For 11 impurities that give few free carriers, r²SCAN's added thermal resistivity is typically off by a factor of 1.6, either way, where the mark was 1.5. The worst three are off by 2.5 to 3, and the conductivity itself typically by 22%. Of 21 pairs of their samples that differ clearly, 15 are in the right order. A twelfth impurity gave no result. No interstitial is in that check. It's much worse for dopants that give free carriers. For five in Si, 3C-SiC and GaN, the measured added resistivity is typically four times r²SCAN's, and can be far more, probably because the carriers' own scattering is left out. So these values aren't those of a crystal with that many free carriers. The change in the force constants is cut off beyond the nearest atoms, in every method alike. Against r²SCAN's own forces for a frozen sound wave, on ten dopants, that put the bonds' part of the scattering off by about 10% in the middle of the acoustic band, and by a typical factor of 1.5 (2.7 at worst) at the lowest frequencies tested, either way. Against published calculations of 12 defects, r²SCAN's added resistivity is within 40% for nine. For three shallow dopants it's about two to four times smaller than theirs, which we haven't explained."}, "results": {"r²SCAN": {"mean_conductivity_at_300_K_without_free_carriers_W_per_m_K": {"pure": 57.9, "1e17 per cm³": 57.9, "1e18 per cm³": 57.7, "1e19 per cm³": 55.9, "1e20 per cm³": 46.9, "1e21 per cm³": 28.5}, "defects_per_cm3_that_lower_it_by": {"a tenth": 3.7e+19, "half": 9.5e+20}, "with_1e20_defects_per_cm3": {"fall_at_300_K_percent": 19, "added_thermal_resistivity_at_300_K_m_K_per_kW": 4.1, "conductivity_at_300_K_with_part_of_the_scattering_W_per_m_K": {"the change of the bonds alone, as if the guest had no mass": 47.6}, "other_conductivities_W_per_m_K": {"at 200 K": {"pure": 90.7, "with_defects": 69.7}, "at 400 K": {"pure": 42.4, "with_defects": 35.5}, "at 600 K": {"pure": 27.0, "with_defects": 23.7}, "with boundaries that limit free paths to 20 nm, at 300 K": {"pure": 8.64, "with_defects": 7.56}, "with boundaries that limit free paths to 100 nm, at 300 K": {"pure": 19.9, "with_defects": 15.7}, "with boundaries that limit free paths to 1000 nm, at 300 K": {"pure": 37.5, "with_defects": 28.5}}, "below_which_half_of_the_heat_is_carried_by_relaxation_times_at_300_K": {"frequency_THz": {"pure": 1.7}, "free_path_nm": {"pure": 270}}, "mean_scattering_rates_of_phonons_at_300_K_per_ns": {"0.5 THz": {"by_the_defects": 0.0061, "by_their_bonds_alone": 0.0051, "in_the_pure_crystal": 0.72}, "1 THz": {"by_the_defects": 0.12, "by_their_bonds_alone": 0.099, "in_the_pure_crystal": 3.2}, "1.5 THz": {"by_the_defects": 1.5, "by_their_bonds_alone": 1.2, "in_the_pure_crystal": 8.7}, "2 THz": {"by_the_defects": 53, "by_their_bonds_alone": 52, "in_the_pure_crystal": 21}, "3 THz": {"by_the_defects": 26, "by_their_bonds_alone": 24, "in_the_pure_crystal": 58}, "4 THz": {"by_the_defects": 6.7, "by_their_bonds_alone": 6.2, "in_the_pure_crystal": 55}}}, "lowest_resonance": "none up to 5 THz, below which over 90% of the pure crystal's heat is carried", "the_guest's_neighbours": [{"to": "4 Ge", "distance_Å": 2.43, "stretching_constant_eV_per_Å2": -0.4}, {"to": "6 Ge", "distance_Å": 2.86, "stretching_constant_eV_per_Å2": 0.7}], "principal_stiffnesses_against_moving_that_atom_alone_eV_per_Å2": {"F": [2.7, 2.7, 2.7]}}, "HSE06": {"mean_conductivity_at_300_K_without_free_carriers_W_per_m_K": {"pure": 63.6, "1e17 per cm³": 63.6, "1e18 per cm³": 63.4, "1e19 per cm³": 61.3, "1e20 per cm³": 51.5, "1e21 per cm³": 31.5}, "defects_per_cm3_that_lower_it_by": {"a tenth": 3.6e+19, "half": 9.7e+20}, "with_1e20_defects_per_cm3": {"fall_at_300_K_percent": 19, "added_thermal_resistivity_at_300_K_m_K_per_kW": 3.7, "conductivity_at_300_K_with_part_of_the_scattering_W_per_m_K": {"the change of the bonds alone, as if the guest had no mass": 52.3}, "other_conductivities_W_per_m_K": {"at 200 K": {"pure": 99.6, "with_defects": 76.7}, "at 400 K": {"pure": 46.5, "with_defects": 39.0}, "at 600 K": {"pure": 29.7, "with_defects": 26.1}, "with boundaries that limit free paths to 20 nm, at 300 K": {"pure": 8.86, "with_defects": 7.75}, "with boundaries that limit free paths to 100 nm, at 300 K": {"pure": 20.7, "with_defects": 16.2}, "with boundaries that limit free paths to 1000 nm, at 300 K": {"pure": 39.8, "with_defects": 30.1}}, "below_which_half_of_the_heat_is_carried_by_relaxation_times_at_300_K": {"frequency_THz": {"pure": 1.7}, "free_path_nm": {"pure": 320}}, "mean_scattering_rates_of_phonons_at_300_K_per_ns": {"0.5 THz": {"by_the_defects": 0.0058, "by_their_bonds_alone": 0.0049, "in_the_pure_crystal": 0.64}, "1 THz": {"by_the_defects": 0.12, "by_their_bonds_alone": 0.092, "in_the_pure_crystal": 2.8}, "1.5 THz": {"by_the_defects": 1.3, "by_their_bonds_alone": 1.1, "in_the_pure_crystal": 8.0}, "2 THz": {"by_the_defects": 51, "by_their_bonds_alone": 50, "in_the_pure_crystal": 18}, "3 THz": {"by_the_defects": 27, "by_their_bonds_alone": 24, "in_the_pure_crystal": 58}, "4 THz": {"by_the_defects": 8.7, "by_their_bonds_alone": 8.0, "in_the_pure_crystal": 53}}}, "lowest_resonance": "none up to 5 THz, below which over 90% of the pure crystal's heat is carried", "the_guest's_neighbours": [{"to": "4 Ge", "distance_Å": 2.42, "stretching_constant_eV_per_Å2": -0.3}, {"to": "6 Ge", "distance_Å": 2.86, "stretching_constant_eV_per_Å2": 0.7}], "principal_stiffnesses_against_moving_that_atom_alone_eV_per_Å2": {"F": [2.7, 2.7, 2.7]}}, "PBEsol": {"mean_conductivity_at_300_K_without_free_carriers_W_per_m_K": {"pure": 48.4, "1e17 per cm³": 48.4, "1e18 per cm³": 48.2, "1e19 per cm³": 46.7, "1e20 per cm³": 39.5, "1e21 per cm³": 24.8}, "defects_per_cm3_that_lower_it_by": {"a tenth": 3.8e+19, "half": "over 1e21"}, "with_1e20_defects_per_cm3": {"fall_at_300_K_percent": 18, "added_thermal_resistivity_at_300_K_m_K_per_kW": 4.7, "conductivity_at_300_K_with_part_of_the_scattering_W_per_m_K": {"the change of the bonds alone, as if the guest had no mass": 40.0}, "other_conductivities_W_per_m_K": {"at 200 K": {"pure": 77.1, "with_defects": 59.6}, "at 400 K": {"pure": 35.0, "with_defects": 29.6}, "at 600 K": {"pure": 21.8, "with_defects": 19.3}, "with boundaries that limit free paths to 20 nm, at 300 K": {"pure": 7.3, "with_defects": 6.4}, "with boundaries that limit free paths to 100 nm, at 300 K": {"pure": 16.0, "with_defects": 12.7}, "with boundaries that limit free paths to 1000 nm, at 300 K": {"pure": 30.3, "with_defects": 23.1}}, "below_which_half_of_the_heat_is_carried_by_relaxation_times_at_300_K": {"frequency_THz": {"pure": 1.4}, "free_path_nm": {"pure": 370}}, "mean_scattering_rates_of_phonons_at_300_K_per_ns": {"0.5 THz": {"by_the_defects": 0.0089, "by_their_bonds_alone": 0.0076, "in_the_pure_crystal": 0.77}, "1 THz": {"by_the_defects": 0.21, "by_their_bonds_alone": 0.17, "in_the_pure_crystal": 3.5}, "1.5 THz": {"by_the_defects": 9.6, "by_their_bonds_alone": 9.0, "in_the_pure_crystal": 12}, "2 THz": {"by_the_defects": 54, "by_their_bonds_alone": 53, "in_the_pure_crystal": 34}, "3 THz": {"by_the_defects": 30, "by_their_bonds_alone": 27, "in_the_pure_crystal": 80}, "4 THz": {"by_the_defects": 4.5, "by_their_bonds_alone": 4.2, "in_the_pure_crystal": 99}}}, "lowest_resonance": {"frequency_THz": 2.0}, "the_guest's_neighbours": [{"to": "4 Ge", "distance_Å": 2.43, "stretching_constant_eV_per_Å2": -0.3}, {"to": "6 Ge", "distance_Å": 2.88, "stretching_constant_eV_per_Å2": 0.6}], "principal_stiffnesses_against_moving_that_atom_alone_eV_per_Å2": {"F": [2.5, 2.5, 2.5]}}}, "agreement": "At 300 K, 1e20 of these defects per cm³ lower the mean conductivity by 19% in r²SCAN, 19% in HSE06 and 18% in PBEsol. So the methods roughly agree on the added resistivity, whose largest value is 1.26 times the smallest. The lowest resonance is at 2.0 THz in PBEsol, but r²SCAN and HSE06 have none in the range that was searched.", "structure": {"host": {"cell_in_Å": {"r²SCAN": {"a": 5.68}, "HSE06": {"a": 5.675}, "PBEsol": {"a": 5.701}}, "sites_in_r²SCAN": [["Ge", "8a", 0.125, 0.125, 0.125]], "origin_choice": 2, "starting_structure": "a measured one from the Crystallography Open Database"}, "the_guest's_place_in_r²SCAN_as_fractions_of_the_cell": [0.875, 0.375, 0.875], "nearby_atoms_in_r²SCAN_in_Å_from_the_guest_with_x_along_a_and_y_in_the_plane_of_a_and_b": [["F", 0.0, 0.0, 0.0], ["Ge", 1.4, -1.4, 1.4], ["Ge", 1.4, 1.4, -1.4], ["Ge", -1.4, -1.4, -1.4], ["Ge", -1.4, 1.4, 1.4], ["Ge", 2.86, 0.0, 0.0], ["Ge", 0.0, -2.86, 0.0], ["Ge", 0.0, 0.0, -2.86], ["Ge", 0.0, 0.0, 2.87], ["Ge", 0.0, 2.87, 0.0], ["Ge", -2.87, 0.0, 0.0]]}, "notes": {"on all the methods": ["These values are for this defect alone, spread at random, with no clusters or precipitates. The higher concentrations may be far more than the crystal can dissolve.", "A charged defect comes with free carriers or with other defects that balance its charge, and their own scattering is left out, as is any heat that carriers conduct. For a shallow dopant, the free carriers can scatter more than the dopant does.", "Spin–orbit coupling is left out.", "In r²SCAN, the added resistivity at 1e20 per cm³ changes by 1.8% without the finest mesh of wavevectors, by relaxation times.", "The pure crystal's band gap closes, or nearly so, at Γ in PBEsol. The supercells' k-points avoid Γ, and have a gap.", "The pure crystal's own force constants and scattering rates were calculated once beforehand, in 178 core-hours, which the runs below leave out.", "VASP prints its BRMIX warning once in a charged cell's first, rough run, since that starts from neutral atoms' density. That one is harmless."], "on r²SCAN": ["Left free, it lost some of the symmetry of r²SCAN's structure in the small supercell, but gained only 1 meV by that. The single k-point lacks that symmetry too and is the likely cause, so it was relaxed again with the symmetry held, and that is the structure used."], "on PBEsol": ["Left free, it lost some of the symmetry of r²SCAN's structure in the small supercell, but gained under 1 meV by that. The single k-point lacks that symmetry too and is the likely cause, so it was relaxed again with the symmetry held, and that is the structure used."]}, "run_times": ["r²SCAN relaxation in VASP, 3 runs (65 to 217 atoms): 366 to 1,631 s each on 32 vCPUs (AMD EPYC, Intel Xeon).", "r²SCAN relaxation in VASP (65 atoms): 99 s on 16 vCPUs (AMD EPYC).", "r²SCAN force constants in VASP (65 atoms): 679 s on 16 vCPUs (AMD EPYC).", "the change in the force constants, and the supercell's stability, 4 runs: 1 to 2 s each on 4 vCPUs (AMD EPYC, Intel Xeon).", "r²SCAN force constants in VASP, 3 runs (217 atoms): 1,560 to 2,546 s each on 32 vCPUs (AMD EPYC).", "the T-matrix, and the Boltzmann equation in phono3py, 3 runs: 429 to 452 s each on 16 vCPUs (AMD EPYC).", "the scattering's phase shifts, for any resonances, 3 runs: 61 to 83 s each on 16 vCPUs (AMD EPYC).", "HSE06 relaxation in VASP (65 atoms): 449 s on 16 vCPUs (Intel Xeon).", "HSE06 force constants in VASP (65 atoms): 2,101 s on 16 vCPUs (AMD EPYC).", "PBEsol relaxation in VASP, 2 runs (65 atoms): 66 to 77 s each on 16 vCPUs (AMD EPYC).", "PBEsol force constants in VASP (65 atoms): 308 s on 16 vCPUs (AMD EPYC)."]}